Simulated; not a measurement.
{"formula": "Ag2Al2Se3S", "space_group": "C2", "property": "point defect", "of": {"defect": "Al vacancy"}, "method": {"name": "r²SCAN supercell at one k-point, searched from several starting structures in PBEsol, corrected for its size, and set against HSE06's band edges", "program": "VASP 6.6.1, with our DFT code for the band edges and the permittivity, and pydefect 0.10.1 for the correction", "known_error": "This sort of defect wasn't checked systematically, but donors' levels deeper than 0.1 eV were 0.4 eV from measured ones on average, and anion vacancies' 0.6 eV; formation energies were 0.5 eV off for Schottky and Frenkel pairs, nearly all in halides, and a like calculation of neutral oxygen vacancies was 0.8 eV off."}, "notes": ["Charges from +3 to −3 were calculated, in a supercell of 48 atoms whose images lie 10.9 Å apart. There, at one mean-value k-point, away from Γ, VASP relaxed 54 defect structures with PBEsol, and then, with r²SCAN, the best at each charge that the defect held. A relaxation stops, often at its first step in the second functional, once it is predicted to gain under 4 meV more in the first or 8 meV in the second, and that gain is counted. One that runs out of steps may have up to 50 meV left. The size correction (after Kumagai and Oba) uses a static permittivity of 8.0 to 8.5 by axis.", "The remaining notes are on the crystal's structure and ground state.", "r²SCAN puts Cu's and Ag's filled d levels too high, so such a compound's gap is typically 0.6 to 1.1 eV too narrow, and can close."], "caution": "Some of these results are doubtful; see the notes after them.", "structure": {"cell": {"a": 12.223, "b": 5.982, "c": 5.883, "beta": 118.28}, "sites": [["Ag", "4c", 0.1158, 0, 0.8415], ["Al", "4c", 0.1233, 0.489, 0.3775], ["Se", "2a", 0, 0.7069, 0], ["Se", "4c", 0.2539, 0.7348, 0.7204], ["S", "2b", 0, 0.296, 0.5]], "relaxed_in": "r²SCAN", "starting_structure": "a calculated one from the Open Quantum Materials Database"}, "values": {"host_band_gap_eV": 2.5, "stable_charges": null, "transition_levels": [{"charges": "+3/+2", "above_valence_band_eV": null, "below_conduction_band_eV": null}, {"charges": "+2/+1", "above_valence_band_eV": null, "below_conduction_band_eV": null}, {"charges": "+1/0", "above_valence_band_eV": null, "below_conduction_band_eV": null}, {"charges": "0/-1", "above_valence_band_eV": null, "below_conduction_band_eV": null}, {"charges": "-1/-2", "above_valence_band_eV": null, "below_conduction_band_eV": null}, {"charges": "-2/-3", "above_valence_band_eV": 1.79, "below_conduction_band_eV": 0.71}], "formation_energy_with_fermi_level_at_valence_band_top_eV": {"+3": null, "+2": 1.77, "+1": null, "0": 2.4, "-1": 3.42, "-2": 4.65, "-3": 6.43}, "formation_energy_with_fermi_level_in_mid_gap_eV": null, "growth_for_these_energies": {"favours_the_defect": "most", "chemical_potentials_from_elements_at_0_K_eV": {"Al": -2.7}, "in_equilibrium_with": ["solid AgAlSe₂ from the Materials Project", "solid AgSe₂ (structure by analogy)"]}, "opposite_growth": {"chemical_potentials_from_elements_at_0_K_eV": {"Al": -1.49}, "in_equilibrium_with": ["elemental Ag", "solid AgAlS₂ from the Materials Project", "solid Al₂S₃ from the Materials Project"], "adds_to_formation_energy_eV": 1.21}, "unpaired_electrons": {"+3": 0, "+2": 1, "+1": 0, "0": 1, "-1": 0, "-2": null, "-3": 0}}, "ground_state": {"method": "r²SCAN", "program": "our DFT code", "energy_above_hull_meV_per_atom": 3, "magnetic_order": "none"}, "notes_on_the_results": {"notes": ["Aligned by the mean electrostatic potential, HSE06's valence-band top lies 0.45 eV below r²SCAN's, and its conduction-band bottom 0.11 eV above r²SCAN's, whose gap is 1.94 eV with the supercell's settings. Unless it is said below, a deep level stays put while those edges move, so its depth changes by that edge's shift.", "At a charge of −3, its nearest S (at first 2.27 Å away) moves by under 0.05 Å on average, and its 3 nearest Se (at first 2.39 Å away) move about 0.15 Å inwards. At a charge of −2, with one unpaired electron and 46% of the atoms' spin on three Se, its nearest S (at first 2.27 Å away) moves by under 0.05 Å on average, and its 3 nearest Se (at first 2.39 Å away) move about 0.15 Å inwards. At a charge of −1, its nearest S (at first 2.27 Å away) moves about 0.05 Å inwards, and its 3 nearest Se (at first 2.39 Å away) move by 0.1 to 0.5 Å inwards, and two Se have formed a bond of 2.45 Å. At a charge of 0, with one unpaired electron and 56% of the atoms' spin on one Se, one S and two Ag, its nearest S (at first 2.27 Å away) moves about 0.15 Å inwards, and its 3 nearest Se (at first 2.39 Å away) move by 0.2 to 0.4 Å inwards, and two Se have formed a bond of 2.44 Å. At a charge of +1, its nearest S (at first 2.27 Å away) moves about 0.3 Å inwards, and its 3 nearest Se (at first 2.39 Å away) move about 0.3 Å inwards, and two Se have formed a bond of 2.42 Å.", "These energies put the crystal 3 meV per atom above its competing phases of other formulas, which is within the functional's error, so it is taken as level with them, which narrows the chemical potentials' range or fixes them.", "At a charge of +2, +1, 0 and −1 at least one starting structure didn't settle, or rearranged the whole cell, and is left out. At a charge of −1 or above, the vacancy's holes can bond the anions around it in many ways. So further starting structures brought those anions together, or moved one towards the empty site. The most promising new structures, if any, were also relaxed in r²SCAN, and count where it finds them clearly lower. A still lower one isn't ruled out.", "This method gives each carrier all of its band edge's move from r²SCAN to HSE06, or none of it, though a carrier may really take a part. Carriers that several atoms near the defect share are given none, which may leave the calculated state too low at a charge of +3, +2, +1, 0 and −2. So the energy at a charge of +3 or +1 turns on that, and isn't settled. That leaves the list of stable charges and the levels (+3/+2), (+2/+1), (+1/0) and (0/−1) unsettled.", "These numbers aren't settled, and are only for information. The charges that came out stable are +3, +2, +1, 0, −1, −2 and −3. With the Fermi level at the valence-band top, the formation energy came out at 1.70 eV at a charge of +3 and 1.93 eV at +1. Counted from the valence-band top, the runs put the level (+3/+2) at 0.07 eV, the level (+2/+1) at 0.16 eV, the level (+1/0) at 0.48 eV and the level (0/−1) at 1.02 eV.", "With the Fermi level near enough to the conduction-band bottom its energy is below zero, so it would form until it had pushed the Fermi level back.", "The size correction reaches 2.5 eV, so the energy at a charge of −3 is less sure. The charge −1 is stable by only 0.10 eV, which is within this method's error, so it may not be stable at all. Its structure at a charge of +3 and +2 isn't described here, and may differ by bonds that are broken or made. HSE06 often makes so wide a gap too narrow, by a few tenths of an eV or, in the widest, by over 2 eV, so levels may lie further from one edge or both than is given, and one just inside the true gap may be missed. The edges' error also passes into the formation energies of charged states, and of those with a shallow or localised carrier.", "Separate calculations, on this crystal or similar ones, suggest that, at a charge of −2, the vacancy may have a lower structure than this search found, in which an atom of another element has left its own site for the empty one. So the values that this is estimated to change most aren't given, and others may be off by some tenths of an eV. The other values and notes are for the structures that were found, which may persist behind a barrier that wasn't calculated."]}, "run_times": {"this_property": ["Our DFT code, r²SCAN single point (8 atoms, 60 k-points): 11 s on 4 vCPUs (AMD EPYC).", "Our DFT code, HSE06 single point with band energies (8 atoms, 60 k-points, bands at 3 k-points): 76 s on 16 vCPUs (AMD EPYC).", "Our DFT code, r²SCAN single point with band energies (8 atoms, 5×5×5 k-mesh, bands at 4 k-points): 15 s on 4 vCPUs (AMD EPYC).", "Our DFT code, r²SCAN DFPT Γ-point phonons, permittivity and Born charges with their ground state (8 atoms, 75 k-points, further k-points of its own for the field's response): 47 s on 16 vCPUs (AMD EPYC).", "pydefect, finite-size charge corrections, 70 runs: 2 to 4 s each on 4 vCPUs (AMD EPYC), summing to 3.2 min.", "Its runs, timed or not, include those on the perfect crystal, and any on an element, but not those behind its hull of competing phases."]}}